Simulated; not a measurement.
{"formula": "HfWB2", "space_group": "Amm2", "property": "electric field gradients and quadrupole couplings", "method": {"name": "r²SCAN", "program": "dft", "known_error": "In our tests on 74 crystals, 83 quadrupole couplings of various elements lay typically 10% from the measured ones, and within 25% four times in five, though small ones can be far off."}, "notes": ["The gradients are for atoms at rest. Vzz is the tensor's principal value of largest size. A coupling is the size of eQVzz/h, for the isotope's tabulated quadrupole moment Q (Stone, IAEA, INDC(NDS)-0833, 2021). A site's number counts its element's sites in the structure's order.", "Spin–orbit coupling is left out, which can move the gradients at and beside Hf and W. In our tests it moved some heavy elements' by next to nothing, and Bi's in Bi₂Se₃ by over half.", "We haven't compared a gradient at W with measurement, so the known error doesn't cover it."], "caution": "Some of these results are doubtful; see the notes after them.", "values": {"sites": {"Hf": {"Vzz_1e21_V_per_m2": 1.55, "asymmetry": 0.06, "isotope": "177Hf", "quadrupole_coupling_size_MHz": 127, "highest_NQR_line_MHz": 27.1}, "W": {"Vzz_1e21_V_per_m2": 10.4, "asymmetry": 0.27}, "B1": {"Vzz_1e21_V_per_m2": 0.38, "asymmetry": 0.64, "Vzz_axis": "along a", "isotope": "11B", "quadrupole_coupling_size_MHz": 0.377, "highest_NQR_line_MHz": 0.201}, "B2": {"Vzz_1e21_V_per_m2": -0.4, "asymmetry": 0.53, "Vzz_axis": "along b", "isotope": "11B", "quadrupole_coupling_size_MHz": 0.394, "highest_NQR_line_MHz": 0.206}}}, "structure": {"cell": {"a": 3.157, "b": 3.267, "c": 8.822}, "sites": [["Hf", "2a", 0, 0, 0], ["W", "2b", 0.5, 0, 0.2896], ["B", "2a", 0, 0, 0.7098], ["B", "2b", 0.5, 0, 0.5987]], "relaxed_in": "r²SCAN", "starting_structure": "a calculated one from the Alexandria database"}, "ground_state": {"method": "r²SCAN", "program": "dft", "energy_above_hull_meV_per_atom": 99, "magnetic_order": "none"}, "notes_on_the_results": {"notes": ["By Löwdin's projections, B1's p orbital along the axis of Vzz holds 0.81 electrons, and the two across it 0.92 each on average; B2's p orbital along the axis of Vzz holds 0.93 electrons, and the two across it 0.85 each on average. These counts move charge from anions to cations, so they compare only between sites with like neighbours, and to about 0.03 electron. In our tests an imbalance of under 0.2 electron followed the gradient poorly.", "At Hf and W, a coarser mesh of k-points may change the gradient by up to a quarter, or by 0.04 × 10²¹ V/m² where it is small."]}, "run_times": {"this_property": ["r²SCAN single point with electric field gradients, 2 runs (4 atoms): 25 s (22,308 k-points) and 28 s (9,000 k-points) on 16 vCPUs.", "r²SCAN single point (4 atoms, 4,400 k-points): 71 s on 4 vCPUs (Intel Xeon).", "Together these used 19 vCPU-minutes."]}}